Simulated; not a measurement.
{"formula": "LaMgNiSi2", "space_group": "I-4m2", "property": "relaxed structure and formation energy", "method": {"name": "r²SCAN", "program": "dft", "known_error": "On alloys and other crystals with few anions or none in our tests, it missed measured formation enthalpies by 0.05 eV per atom and volumes by 1.5% on average. Its competing phases and elements may have used any of our builds. Put on one zero, their energies agreed within 0.13 meV per atom in nine of ten, but about one magnetic run in fifty ended in another state."}, "notes": ["A learned potential took the relaxation's first steps, and DFT finished it. No distortion of lower symmetry was looked for, except any that an order of spins or orbitals brings, so the crystal may be unstable against one.", "The hull is built from a list of measured and predicted phases of these elements, in the same method. Most of those were relaxed by a learned potential and then loosely by DFT, which in a few left the potential's cell as it was.", "In our tests the cohesive energies of 22 transition metals missed by 0.4 eV per atom on average, and a compound carries its elements' errors in proportion.", "The states at the Fermi level are averaged over about 0.1 eV.", "Our list of phases has no other structure of this formula, so none was compared."], "values": {"formation_energy_eV_per_atom": -0.59, "energy_above_hull_meV_per_atom": 78, "cohesive_energy_eV_per_atom": 4.52, "band_gap_eV": 0.0, "states_at_fermi_level_per_eV_per_atom": 0.3, "unenhanced_sommerfeld_coefficient_mJ_per_K2_per_mol_of_atoms": 0.7, "density_g_per_cm3": 5.02, "volume_Å3_per_atom": 18.41, "magnetic_order": "none", "dimensions_of_bonding": 3, "is_polar": false, "nearest_neighbours_Å": {"Si–Si": 2.42, "Mg–Si": 2.53, "Ni–Si": 2.53, "La–Si": 3.19}, "neighbours": {"La": "8 Si at 3.19 Å, 4 Mg at 3.37 Å and 4 Ni at 3.37 Å", "Mg": "4 Si at 2.53 Å, 4 Ni at 2.95 Å and 4 La at 3.37 Å", "Ni": "4 Si at 2.53 Å, 4 Mg at 2.95 Å and 4 La at 3.37 Å", "Si": "1 Si at 2.42 Å, 2 Mg at 2.53 Å, 2 Ni at 2.53 Å and 4 La at 3.19 Å"}, "lowest_mixture_of_other_formulas": [{"formula": "LaNiSi2", "space_group": "Cmcm", "share_of_atoms": 0.32, "formation_energy_eV_per_atom": -0.832, "structure_is_from": "the Materials Project"}, {"formula": "La2NiSi3", "space_group": "P6/mmm", "share_of_atoms": 0.24, "formation_energy_eV_per_atom": -0.876, "structure_is_by_analogy": true}, {"formula": "Mg3Ni2Si", "space_group": "Fd-3m", "share_of_atoms": 0.24, "formation_energy_eV_per_atom": -0.362, "structure_is_by_analogy": true}, {"formula": "LaMg2Si2", "space_group": "P4/mmm", "share_of_atoms": 0.2, "formation_energy_eV_per_atom": -0.527, "structure_is_from": "the Materials Project"}], "energy_above_that_mixture_meV_per_atom": 78}, "structure": {"cell": {"a": 4.174, "c": 10.563}, "sites": [["La", "2a", 0, 0, 0], ["Mg", "2c", 0, 0.5, 0.25], ["Ni", "2d", 0, 0.5, 0.75], ["Si", "4e", 0, 0, 0.3856]], "relaxed_in": "r²SCAN", "before_relaxation": {"source": "a calculated one from the Open Quantum Materials Database", "space_group": "I-4m2", "cell": {"a": 4.166, "c": 10.612}, "sites": [["La", "2a", 0, 0, 0], ["Mg", "2c", 0, 0.5, 0.25], ["Ni", "2d", 0, 0.5, 0.75], ["Si", "4e", 0, 0, 0.3865]]}}, "notes_on_the_results": {"notes": ["The formation energy is relative to double hcp La, hcp Mg, ferromagnetic fcc Ni and diamond Si.", "No lower state came from starting with parallel or opposed spins."]}, "run_times": {"relaxation_and_ground_state": ["The learned potential PET-OMat, first guess at the structure, which DFT may not use (5 atoms): 7 s on 4 vCPUs (Intel Xeon).", "r²SCAN single point, 10 runs: from 6 s (5 atoms, 400 k-points, light settings) to 24 s (10 atoms, 200 k-points, spin-polarised, light settings) on 4 vCPUs (AMD EPYC), summing to 1.7 min.", "r²SCAN single point (10 atoms, 288 k-points, spin-polarised, light settings): 13 s on 16 vCPUs (AMD EPYC).", "r²SCAN relaxation (5 atoms, 400 k-points, 6 steps): 11 s on 4 vCPUs (AMD EPYC).", "r²SCAN single point with band energies (5 atoms, 512 k-points, bands at 210 k-points): 14 s on 4 vCPUs (AMD EPYC).", "Together these used 12 vCPU-minutes."]}}